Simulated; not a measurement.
{"formula": "Ba2Yb(BO3)2Cl", "space_group": "P2_1/m", "property": "lattice thermal conductivity", "of": {"temperature_K": 600}, "method": {"name": "the phonons' Boltzmann equation with three-phonon, four-phonon and isotope scattering but none by spins, and wave-like tunnelling between branches, on forces from r²SCAN", "program": "The DFT code, phono3py 4.13 and FourPhonon 1.3, with our own scripts for the force constants", "known_error": "In our test of r²SCAN near 300 K on 7 crystals with such strongly damped phonons, it was typically a factor of 1.4 from the measured value, and mostly too low. None of those was a metal or a magnet, or held hydrogen."}, "notes": ["The conductivity is a mean over directions, for the perfect lattice as it is at 0 K, whether or not that survives to this temperature.", "The force constants were fitted to the forces in 70 randomly displaced supercells, with Born charges found by perturbation theory with PBEsol+U, on the crystal as relaxed in that, with a U of 5.4 eV on Yb.", "The forces are those of the ferromagnetic state that was calculated, at 0 K. Heat that the spins carry is left out, and so is their scattering of phonons. That scattering would lower the lattice's part, above all where the spins are disordered. In our test at 300 K, MnF₂, MnO and MnTe, and NiO and Fe₂O₃ with a U, came out at 0.7 to 1.4 times their measured conductivities, but Cr₂O₃ at 3.4 times.", "The strongest bonds set the cubic forces' share, which says little of a loosely held atom.", "The carriers' medians are weighted by the heat that each mode carries, and that of the free path needn't be the product of the other two. These medians follow whichever modes still carry the heat, so more scattering can raise them.", "Branches are counted from the lowest at each wavevector.", "The phonons' mesh has 315 wavevectors, and a listed mode's share of the heat is that of all its equivalent wavevectors together. The modes nearest Γ also stand for the longer waves that the mesh misses, so their shares, and those of the lowest frequencies, depend on the mesh. The four-phonon rates are sampled at random, so the lifetime and share of a mode that is scattered mostly that way can be far off.", "Tunnelling between branches is in the conductivity, and is left out of the shares of the heat and of the medians.", "An element's sites are numbered in the order in which the structure lists them.", "The heat capacity and the diffusivity too are the vibrations' alone.", "Wavevectors q are in the reciprocal axes of the conventional cell.", "The values leave out spin–orbit coupling.", "The remaining notes are on the crystal's structure and ground state.", "r²SCAN binds trivalent Yb too weakly, by about 0.6 eV for each Yb atom beyond its usual error, and divalent YbCl₂ by 0.4, in our tests against measurement. It also puts Yb's filled 4f levels too high, which narrows the gap of a compound of divalent Yb or closes it.", "Beside the open 4f shell of trivalent Ce, Eu or Yb, the gap in r²SCAN usually opens at the 4f levels, and was 4 to 8 times too narrow in our tests on five oxides.", "With spin–orbit coupling a gap in r²SCAN is usually too narrow, so it needn't be nearer the real one than the gap without.", "r²SCAN can choose the wrong magnetic order, or give one to a crystal that really has none."], "caution": "Some of these results are doubtful; see the notes after them.", "structure": {"cell": {"a": 6.399, "b": 5.275, "c": 11.246, "beta": 96.25}, "sites": [["Ba", "2e", 0.0915, 0.25, 0.2042], ["Ba", "2e", 0.3441, 0.25, 0.5767], ["Yb", "2e", 0.3477, 0.25, 0.9145], ["B", "2e", 0.6231, 0.25, 0.2715], ["B", "2e", 0.7885, 0.25, 0.9287], ["O", "2e", 0.4769, 0.25, 0.3522], ["O", "2e", 0.9938, 0.25, 0.91], ["O", "4f", 0.2917, 0.5263, 0.7657], ["O", "4f", 0.3276, 0.5297, 0.0653], ["Cl", "2e", 0.8517, 0.25, 0.5873]], "relaxed_in": "r²SCAN", "starting_structure": "a measured one from the Crystallography Open Database"}, "values": {"conductivity_W_per_m_K": 0.99, "conductivity_by_axis_W_per_m_K": {"a": 1.1, "b": 1.1, "c": 0.79}, "principal_conductivities_W_per_m_K": [0.7, 1.1, 1.1], "isotopically_pure_conductivity_W_per_m_K": 1.0, "conductivity_in_100_nm_grains_W_per_m_K": 0.9, "conductivity_by_axis_within_one_100_nm_grain_W_per_m_K": {"a": 1.0, "b": 1.0, "c": 0.7}, "frequency_below_which_heat_is_carried_in_100_nm_grains_cm-1": {"50%": 47, "90%": 255}, "percent_of_heat_by_the_lowest_three_branches_in_100_nm_grains": 60, "lattice_thermal_diffusivity_mm2_per_s": 0.43, "isochoric_heat_capacity_MJ_per_m3_K": 2.32, "heat_carriers": {"median_free_path_nm": 8.7, "median_speed_km_per_s": 2.1, "median_lifetime_ps": 3.1, "percent_of_heat_capacity_that_carries_half_the_heat": 0.49}, "frequency_below_which_heat_is_carried_cm-1": {"50%": 44, "90%": 219}, "percent_of_heat_by_frequency_cm-1": {"0 to 50": 59, "50 to 100": 22, "100 to 150": 7, "150 to 200": 2, "200 to 250": 1, "250 to 300": 3, "300 to 350": 2, "over 350": 4}, "percent_of_heat_by_branch": {"1": 22, "2": 23, "3": 20, "4": 5, "5": 5, "6": 1, "7 to 72": 24}, "modes_that_carry_the_most_heat": [{"branch": 3, "at": "q = (0, 0, 1/5)", "equivalent_wavevectors": 2, "frequency_cm-1": 24, "speed_km_per_s": 4.1, "lifetime_ps": 13, "percent_of_heat": 3.9}, {"branch": 3, "at": "q = (0, 1/9, 0)", "equivalent_wavevectors": 2, "frequency_cm-1": 38, "speed_km_per_s": 5.0, "lifetime_ps": 6.9, "percent_of_heat": 3.8}, {"branch": 1, "at": "q = (0, 0, 1/5)", "equivalent_wavevectors": 2, "frequency_cm-1": 13, "speed_km_per_s": 2.1, "lifetime_ps": 39, "percent_of_heat": 3.1}, {"branch": 2, "at": "q = (0, 1/9, 1/5)", "equivalent_wavevectors": 4, "frequency_cm-1": 24, "speed_km_per_s": 2.7, "lifetime_ps": 11, "percent_of_heat": 2.9}, {"branch": 3, "at": "q = (1/7, 0, 0)", "equivalent_wavevectors": 2, "frequency_cm-1": 41, "speed_km_per_s": 5.0, "lifetime_ps": 4.7, "percent_of_heat": 2.9}, {"branch": 1, "at": "q = (1/7, 0, 0)", "equivalent_wavevectors": 2, "frequency_cm-1": 16, "speed_km_per_s": 2.2, "lifetime_ps": 25, "percent_of_heat": 2.8}, {"branch": 2, "at": "q = (0, 1/9, 0)", "equivalent_wavevectors": 2, "frequency_cm-1": 22, "speed_km_per_s": 3.1, "lifetime_ps": 11, "percent_of_heat": 2.5}, {"branch": 2, "at": "q = (1/7, 0, 0)", "equivalent_wavevectors": 2, "frequency_cm-1": 19, "speed_km_per_s": 2.8, "lifetime_ps": 13, "percent_of_heat": 2.4}], "heat_capacity_weighted_anharmonic_linewidth_percent_of_frequency": 7.3, "cubic_forces_at_classical_thermal_displacements_percent_of_harmonic": 20, "four_phonon_percent_of_heat_carrying_phonons_scattering": 20, "tunnelling_percent_of_conductivity": 39}, "ground_state": {"method": "r²SCAN", "program": "dft", "energy_above_hull_meV_per_atom": 0, "magnetic_order": "ferromagnetic", "kind_of_order_is_decided_in_this_method": false}, "notes_on_the_results": {"notes": ["The direction of the lowest principal value lies 20° from the normal to a and b.", "The conductivity would be 17% higher without four-phonon scattering, and unchanged in the relaxation-time approximation.", "Our own correction for the longest sound waves, which phono3py's mesh samples poorly, gives 10% of the conductivity.", "The grains' walls are taken to scatter every phonon. The conductivity in grains includes 0.38 W/(m K) of tunnelling, which was calculated again with the walls' scattering added to the modes' widths. The values by axis within one grain include tunnelling.", "Tunnelling isn't calculated again for the mean values without four-phonon scattering and with one isotope of each element, but is held at 0.38 W/(m K).", "By the fitted force constants, the lowest optical mode at Γ is 51 cm⁻¹, moving the atoms mostly along a, with 54% of its kinetic energy on Ba (49% on Ba2), 23% on Yb and 15% on Cl; and the lowest mode of the waves that double the cell, at q = (0, 0, 1/2), is 29 cm⁻¹, moving the atoms mostly along a, with 48% of its kinetic energy on Yb, 27% on Ba (26% on Ba1) and 19% on O. Under 40 cm⁻¹ the fit can be off by tens of cm⁻¹, and can hide a weak instability. A mode can be low because its atoms are heavy, so these shares needn't show which atom is held most loosely.", "At 600 K its phonons are strongly damped. Heat then also shifts their frequencies, which is left out, and can change the value by a third or more.", "The fitted force constants give no imaginary phonon.", "Its harmonic spectrum, by frozen waves, isn't settled, since shifts of the atoms by about 0.003 Å changed the energy or the moments by more than harmonic forces allow. So its stability isn't known, and the same may have spoilt the numbers here.", "The remaining notes are on the crystal's structure and ground state.", "The magnetic order is undecided, since the lowest states are too close to rank with confidence.", "The gap depends on the order: in r²SCAN and on the same k-points, another state, with opposed spins and no net moment, has a gap that is 0.15 eV wider."]}, "run_times": {"this_property": ["Drawing of randomly displaced supercells: 2 s on 4 vCPUs (AMD EPYC).", "r²SCAN single point, 74 runs (spin-polarised): from 27 s (96 atoms, 4 k-points) to 2.5 min (120 atoms, 2×2×2 k-mesh) on 16 vCPUs, summing to 84 min.", "PBEsol+U single point, 4 runs (24 atoms, spin-polarised): from 41 s (18 k-points, light settings) to 2.2 min (24 k-points) on 4 vCPUs, summing to 5.4 min.", "PBEsol+U single point (24 atoms, 108 k-points, spin-polarised): 86 s on 16 vCPUs (AMD EPYC).", "PBEsol+U search for the lowest filling of the orbitals, 2 runs (24 atoms, 8 k-points, spin-polarised, light settings): 36 s to 2.1 min each on 4 vCPUs (AMD EPYC).", "PBEsol+U relaxation (24 atoms, 24 k-points, spin-polarised, 9 steps): 2.6 min on 16 vCPUs (AMD EPYC).", "PBEsol+U single point with band energies, 2 runs (24 atoms, 108 k-points, spin-polarised): 86 s (bands at 72 k-points) and 1.9 min (bands at 42 k-points) on 16 vCPUs (AMD EPYC).", "PBEsol+U DFPT permittivity and Born charges with their ground state (24 atoms, 50 k-points, spin-polarised): 7.7 min on 16 vCPUs (AMD EPYC).", "phono3py and FourPhonon, phonon Boltzmann transport with three-phonon scattering and randomly sampled four-phonon processes, after a fit of force constants to given forces (24 atoms, 315 three-phonon q-points): 9.9 min on 16 vCPUs (AMD EPYC).", "Together these used 30 vCPU-hours."]}}